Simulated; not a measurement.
{"formula": "La3ZnGaSe7", "space_group": "P6_3", "property": "point defect", "of": {"defect": "F on Se's site", "site": ["Se", "6c", 0.0934, 0.5736, 0.7328]}, "method": {"name": "HSE06 supercell at one k-point, with the atoms held where r²SCAN+rVV10 left them after a search in PBEsol, and corrected for its size", "program": "VASP 6.6.1, with our DFT code for the band gap and the permittivities, and pydefect 0.10.1 for the correction"}, "notes": ["Charges from +1 to −1 were calculated, in a supercell of 48 atoms whose images lie 10.6 Å apart. There, at one mean-value k-point, away from Γ, VASP relaxed 13 defect structures with PBEsol, and then, with r²SCAN+rVV10, the best at each charge that the defect held. A relaxation stops, often at its first step in the second functional, once it is predicted to gain under 4 meV more in the first or 8 meV in the second, and that gain is counted. One that runs out of steps may have up to 50 meV left. The size correction (after Kumagai and Oba) uses a static permittivity of 15.5 to 16.6 by axis. Of three sites it is on the one that is lowest at a charge of +1, by 0.56 and 0.64 eV in PBEsol. Its other charges were started only there, and on another site its levels may differ.", "Only the nearest neighbours are listed, so longer bonds may be left out.", "The remaining notes are on the crystal's structure and ground state.", "The gap in r²SCAN+rVV10 is typically 20 to 30% too narrow, by our tests."], "caution": "Some of these results are doubtful; see the notes after them.", "values": {"host_band_gap_eV": 2.45, "stable_charges": [1, -1], "transition_levels": [{"charges": "+1/-1", "above_valence_band_eV": 1.64, "below_conduction_band_eV": 0.81}]}, "structure": {"cell": {"a": 10.616, "c": 6.366}, "sites": [["La", "6c", 0.1458, 0.3744, 0], ["Zn", "2a", 0, 0, 0.4359], ["Ga", "2b", "1/3", "2/3", 0.5872], ["Se", "2b", "1/3", "2/3", 0.2146], ["Se", "6c", 0.0934, 0.5736, 0.7328], ["Se", "6c", 0.1007, 0.2547, 0.4677]], "relaxed_in": "r²SCAN+rVV10", "starting_structure": "a guess, made by putting other elements into another crystal's structure, and relaxing or resizing it with learned potentials"}, "ground_state": {"method": "r²SCAN+rVV10", "program": "our DFT code", "energy_above_hull_meV_per_atom": 0, "magnetic_order": "none"}, "notes_on_the_results": {"notes": ["VASP then ran HSE06 on three of the defect's structures and on the perfect cell, with the atoms held. Those are the states that were stable in r²SCAN or might become so, and the hybrid hasn't tested any other charge. The valence-band top is the perfect cell's highest level, moved by r²SCAN's step from its k-point to the true top, and the gap of 2.5 eV is HSE06's by our DFT code.", "As the Fermi level rises through the gap, the defect's charge goes from +1 to −1. (+1/−1) lies 1.64 eV above the valence-band top and 0.81 eV below the conduction-band bottom. It takes more than one electron at once (negative U), and there the charge 0 lies 0.41 eV higher.", "Counting from the valence-band top, the study from r²SCAN+rVV10's energies, in the same gap, has (+1/−1) at 1.52 eV.", "At a charge of +1, it has 1 Ga at 2.04 Å and 2 La at 2.63 to 2.71 Å, where Se had 1 Ga at 2.41 Å and 3 La at 2.98 to 3.22 Å (of which 1 La is now 4.18 Å away), and lies 0.8 Å off the site. At a charge of −1, it has 2 La at 2.29 to 2.36 Å, where Se had 1 Ga at 2.41 Å and 3 La at 2.98 to 3.22 Å (of which 2 La are now 3.91 to 4.84 Å away and 1 Ga is now 3.39 Å away), and lies 1.9 Å off the site.", "Much of the conduction-band bottom lies on La, whose 4f levels r²SCAN+rVV10 misplaces, so the defect's levels are less sure than usual.", "HSE06 often makes so wide a gap too narrow, by a few tenths of an eV or, in the widest, by over 2 eV, so levels may lie further from one edge or both than is given, and one just inside the true gap may be missed."], "on_the_method": {"known_error": "Twenty donors' levels were 0.13 eV from measured ones on average, but the eight deeper than 0.1 eV were 0.3 off and the worst 1.2."}}, "run_times": {"this_property": ["Our DFT code, r²SCAN single point (24 atoms, 36 k-points): 31 s on 4 vCPUs (AMD EPYC).", "Our DFT code, r²SCAN single point (24 atoms, 96 k-points): 16 s on 16 vCPUs (AMD EPYC).", "Our DFT code, r²SCAN single point with band energies, 2 runs (24 atoms, 36 k-points): 29 s (bands at 37 k-points) and 53 s (bands at 55 k-points) on 16 vCPUs (AMD EPYC).", "Our DFT code, r²SCAN single point with band energies, 2 runs (24 atoms): 40 s (36 k-points, bands at 6 k-points) and 63 s (45 k-points, bands at 4 k-points) on 4 vCPUs.", "Our DFT code, HSE06 single point with band energies (24 atoms, 36 k-points, bands at 3 k-points): 8.3 min on 32 vCPUs (Intel Xeon).", "Our DFT code, r²SCAN DFPT Γ-point phonons, permittivity and Born charges with their ground state (24 atoms, 45 k-points, further k-points of its own for the field's response): 7.8 min on 16 vCPUs (Intel Xeon).", "pydefect, finite-size charge corrections, 17 runs: 2 to 3 s each on 4 vCPUs (AMD EPYC), summing to 39 s.", "Its runs, timed or not, include those on the perfect crystal, and the semilocal search for the defect's structures."]}}